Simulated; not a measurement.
{"material": "amorphous La₂Si₂O₇", "defect": "F in place of O", "method": "These results are calculated by density functional theory, in the hybrid HSE06 unless a key names another functional. The film is modelled by 6 periodic cells, with no surface, which were chosen from 8 for a low energy, a wide gap and few dangling bonds. First the learned potential PET-MAD-S 1.6 quenched them from the melt at about 70 K/ps, with springs to keep hot anions from pairing. r²SCAN then aged each by keeping whichever of over 100 local disturbances lowered it, and r²SCAN+rVV10 relaxed it to zero stress. Plain r²SCAN then relaxed its atoms once more. Each site is a random O atom of a cell. The film only relaxes about the defect, and isn't melted or annealed with it, so an impurity that was there during growth may be bonded otherwise. Our plane-wave PAW DFT code relaxed each charge at fixed volume and spin, first in r²SCAN (500 eV) from distorted starts and from the neighbouring charges' structures, and then in HSE06 (450 eV) from the best of those, at Γ. Spin–orbit coupling and zero-point motion are left out. Charged cells have Kumagai and Oba's correction, and vertical levels that of Gake et al., both in our own code, with the film's dielectric constants from perturbation theory in r²SCAN, at Γ in one to three of its cells.", "known_error": "In our tests, mostly on vacancies, H and main-group guests in oxides and nitrides, a site's thermodynamic level in HSE06 moved by 0.05 eV in VASP at the same structures (root mean square), by 0.2 in a cell four times as large, and by 0.2 with 60% more starts, which moved a mean of six sites by 0.1. Most hardly moved, and a few by 1 eV or more. Those starts moved HSE06's vertical levels by 0.4 eV, and formation energies in both HSE06 and r²SCAN by 0.2, apart from two sites in Si₃N₄. Where we compared them, HSE06's gaps of such cells lay from about 1.5 eV under measured ones (SiO₂ and AlN) to about 1 over (Nb₂O₅), so whether a level near an edge is in a real film's gap isn't settled.", "check_against_measurements": "In HSE06, eleven vertical levels in amorphous oxides were 0.9 eV from measured absorption, photoemission and detrapping energies (root mean square), which misses our bar of 0.6, though an absorption also has the attraction that these leave out. The error in a change was 1.2 eV, against 2.1 for predicting none. HSE06's thermodynamic levels in two silicate glasses failed against redox potentials in melts: under 80% of pairs were in order, and changes were worse than predicting none. A melt compensates each charge and these cells don't, and the errors follow the defect's charge, by about 1 eV for each unit.", "definitions": "A level is the Fermi level at which two relaxed charges are equal in energy, whatever barrier lies between them. A vertical level keeps the atoms of its first charge, and has no attraction between electron and hole. Each method's edges are its own highest filled and lowest empty levels of the same cell with nothing added. They can be tail states, and they and the film's own traps can lie on the miscoordinated atoms that a fast quench leaves. U is the level at which a charge gains an electron less that at which it loses one. It is given only at sites where every carrier is on or beside the defect, so its mean needn't be the difference of the mean levels. A carrier counts as spread if under about half of it lies in a sphere of 15 atoms' volume. So small a cell can't hold a shallow, hydrogen-like state. A state with no unpaired electron is spin-restricted. Each method has its own state of each charge, which is the lowest that it found, except that one with a spread carrier has to be 0.7 eV lower to count, and one with a carrier trapped elsewhere 0.5 eV. Charges that weren't tried can be lower, as the film itself can trap further carriers. A bond is any contact within 0.45 Å of the covalent radii's sum that no third atom bridges at over 80°. Formation energies have the Fermi level at the method's own valence edge, and exchange atoms with F₂ molecules and O₂ molecules. They leave out what the glass itself gained, where undoing the defect shows a gain.", "charges_tried": ["+1", "0", "−1"], "sites": 6, "levels": [{"charges": "+1/0", "above_valence_edge_in_hse06_ev": {"mean": 5.03, "standard_deviation": 0.42, "sites": 6}, "below_conduction_edge_in_hse06_ev": {"mean": 0.8, "standard_deviation": 0.25, "sites": 6}, "above_valence_edge_by_site_in_hse06_ev": [5.39, 5.42, 5.29, 4.94, 4.35, 4.82], "above_valence_edge_where_all_carriers_are_on_or_beside_the_defect_in_hse06_ev": {"mean": 5.42, "sites": 1}, "above_valence_edge_in_r2scan_ev": {"mean": 4.2, "standard_deviation": 0.33, "sites": 6}, "notes_on_hse06": ["At 5 of the 6 sites a carrier lies mainly on the film's atoms beyond the defect's first neighbours at charge 0, in a trap that the film has anyway or that the defect made.", "At 1 of the 6 sites the spin changes on the atoms beside the F, and hardly on the F itself."]}, {"charges": "0/−1", "above_valence_edge_in_hse06_ev": {"mean": 4.51, "standard_deviation": 0.58, "sites": 6}, "below_conduction_edge_in_hse06_ev": {"mean": 1.33, "standard_deviation": 0.54, "sites": 6}, "above_valence_edge_by_site_in_hse06_ev": [4.8, 4.86, 4.14, 5.32, 3.77, 4.16], "above_valence_edge_in_r2scan_ev": {"mean": 3.72, "standard_deviation": 0.55, "sites": 6}, "notes_on_hse06": ["At 3 of the 6 sites a carrier lies mainly on the film's atoms beyond the defect's first neighbours at charge 0 and −1, in a trap that the film has anyway or that the defect made.", "At 2 of the 6 sites a carrier lies mainly on the film's atoms beyond the defect's first neighbours at charge 0, in a trap that the film has anyway or that the defect made.", "At 1 of the 6 sites a carrier lies mainly on the film's atoms beyond the defect's first neighbours at charge −1, in a trap that the film has anyway or that the defect made."]}, {"charges": "+1/−1", "above_valence_edge_in_hse06_ev": {"mean": 4.77, "standard_deviation": 0.44, "sites": 6}, "below_conduction_edge_in_hse06_ev": {"mean": 1.06, "standard_deviation": 0.34, "sites": 6}, "above_valence_edge_by_site_in_hse06_ev": [5.09, 5.14, 4.72, 5.13, 4.06, 4.49], "above_valence_edge_where_all_carriers_are_on_or_beside_the_defect_in_hse06_ev": {"mean": 4.39, "standard_deviation": 0.47, "sites": 2}, "above_valence_edge_in_r2scan_ev": {"mean": 3.96, "standard_deviation": 0.35, "sites": 6}, "notes_on_hse06": ["At 4 of the 6 sites a carrier lies mainly on the film's atoms beyond the defect's first neighbours at charge −1, in a trap that the film has anyway or that the defect made."]}], "vertical_levels": [{"from_charge": "0", "to_charge": "+1", "above_valence_edge_in_hse06_ev": {"mean": 4.2, "sites": 1}, "below_conduction_edge_in_hse06_ev": {"mean": 1.69, "sites": 1}, "above_valence_edge_by_site_in_hse06_ev": [null, 4.2, null, null, null, null], "notes_on_hse06": ["At 5 of the 6 sites there is no value, as a carrier lay away from the defect, the orbital nearest the gap wasn't the defect's, the changed state wasn't found on it, or a calculation failed. The mean leaves such sites out."]}], "states_in_hse06": [{"charge": "+1", "sites_where_it_is_the_lowest_of_the_charges_tried_somewhere_in_the_gap": 6, "sites_by_unpaired_electrons": {"0": 6}, "bonds_of_the_added_F": {"La": {"mean_number": 2.5, "mean_length_angstrom": 2.59}, "Si": {"mean_number": 0.5, "mean_length_angstrom": 1.66}}, "formation_energy_in_hse06_ev": {"mean": -4.02, "standard_deviation": 0.8, "sites": 6}, "formation_energy_in_r2scan_ev": {"mean": -3.23, "standard_deviation": 0.73, "sites": 6}}, {"charge": "0", "sites_by_where_its_carriers_lie": {"some trapped elsewhere in the film": 5, "on or beside the defect": 1}, "sites_where_it_is_the_lowest_of_the_charges_tried_somewhere_in_the_gap": 1, "sites_by_unpaired_electrons": {"1": 6}, "sites_by_element_with_most_spin": {"La": 6}, "the_guests_spin_and_bonds_are_of": "the 1 of these sites with no carrier elsewhere", "spin_on_the_added_F_where_the_state_has_unpaired_electrons": {"mean": 0.07, "sites": 1}, "bonds_of_the_added_F": {"La": {"mean_number": 3.0, "mean_length_angstrom": 2.47}}, "formation_energy_in_hse06_ev": {"mean": 1.01, "standard_deviation": 0.45, "sites": 6}, "formation_energy_in_r2scan_ev": {"mean": 0.97, "standard_deviation": 0.58, "sites": 6}}, {"charge": "−1", "sites_by_where_its_carriers_lie": {"some trapped elsewhere in the film": 4, "on or beside the defect": 2}, "sites_where_it_is_the_lowest_of_the_charges_tried_somewhere_in_the_gap": 6, "sites_by_unpaired_electrons": {"0": 5, "2": 1}, "sites_by_element_with_most_spin": {"La": 1}, "the_guests_spin_and_bonds_are_of": "the 2 of these sites with no carrier elsewhere", "bonds_of_the_added_F": {"La": {"mean_number": 2.0, "mean_length_angstrom": 2.6}, "Si": {"mean_number": 0.5, "mean_length_angstrom": 1.67}}, "formation_energy_in_hse06_ev": {"mean": 5.52, "standard_deviation": 0.3, "sites": 6}, "formation_energy_in_r2scan_ev": {"mean": 4.69, "standard_deviation": 0.22, "sites": 6}}], "film": {"cells": 6, "atoms_in_a_cell": {"La": 20, "O": 70, "Si": 20}, "atoms_of_all_its_cells_by_number_of_bonds_in_r2scan": {"La": {"6": 12, "7": 42, "8": 59, "9": 7}, "O": {"2": 26, "3": 247, "4": 147}, "Si": {"4": 120}}, "density_in_r2scan_rvv10_g_per_cm3": 4.7, "static_dielectric_constant_in_r2scan": 13.55, "electronic_dielectric_constant_in_r2scan": 3.26, "gap_in_hse06_ev": 5.83, "gap_in_r2scan_ev": 4.61, "cells_found_to_trap_one_hole_stably_with_nothing_added_in_hse06": "6 of 6", "level_of_that_hole_above_valence_edge_in_hse06_ev": {"mean": 1.02, "standard_deviation": 0.19, "sites": 6}, "cells_found_to_trap_one_electron_stably_with_nothing_added_in_hse06": "6 of 6", "level_of_that_electron_above_valence_edge_in_hse06_ev": {"mean": 5.15, "standard_deviation": 0.28, "sites": 6}}, "run_times": ["a batch of r²SCAN relaxations in our DFT code, 88 runs (110 atoms): 13 to 976 s each on 16 vCPUs (AMD EPYC, Intel Xeon).", "a batch of HSE06 relaxations in our DFT code, 36 runs (2 to 110 atoms): 12 to 1,237 s each on 16 vCPUs (AMD EPYC, Intel Xeon).", "a batch of HSE06 single points in our DFT code, 3 runs (110 atoms): 52 to 118 s each on 16 vCPUs (AMD EPYC)."]}